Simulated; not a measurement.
{"formula": "Ca2FeO4", "space_group": "Cmce", "property": "relaxed structure and formation energy", "method": {"name": "r²SCAN+U (U = 2.5 eV on Fe)", "program": "dft", "known_error": "On oxides and halides with a U in our tests, it missed measured formation enthalpies by 0.03 eV per atom and volumes by 1% on average. Its competing phases and elements may have used one too. Put on one zero, their energies agreed within 0.13 meV per atom in nine of ten, but about one magnetic run in fifty ended in another state."}, "notes": ["A learned potential took the relaxation's first steps, and DFT finished it. No distortion of lower symmetry was looked for, except any that an order of spins or orbitals brings, so the crystal may be unstable against one.", "The hull is built from a list of measured and predicted phases of these elements, in the same method. Most of those were relaxed by a learned potential and then loosely by DFT, which in a few left the potential's cell as it was.", "The energies of the metals with a U, and of O₂, F₂ and Cl₂, each have a shift that is fitted to measured formation enthalpies.", "A label such as O1 counts that element's sites, in the structure's order.", "The formation energy is relative to fcc Ca, Fe's fitted energy and O₂'s fitted energy.", "r²SCAN+U can choose the wrong magnetic order, or give one to a crystal that really has none."], "caution": "Some of these results are doubtful; see the notes after them.", "values": {"formation_energy_eV_per_atom": -2.534, "energy_above_hull_meV_per_atom": 1, "band_gap_eV": 0.0, "states_at_fermi_level_per_eV_per_atom": 0.07, "unenhanced_sommerfeld_coefficient_mJ_per_K2_per_mol_of_atoms": 0.16, "density_g_per_cm3": 3.98, "volume_Å3_per_atom": 11.93, "magnetic_order": "antiferromagnetic", "kind_of_order_is_decided_in_this_method": false, "net_moment_μB_per_formula_unit": 0.0, "dimensions_of_bonding": 3, "is_polar": false, "nearest_neighbours_Å": {"Fe–O": 1.9, "Ca–O": 2.26}, "neighbours": {"Ca": "9 O (8 at 2.26 to 2.67 and 1 at 3.05 Å)", "Fe": "6 O (4 at 1.90 and 2 at 1.92 Å) [FeO₆ octahedron]", "O1": "2 Fe at 1.90 Å (169° apart) and 4 Ca (2 at 2.46 and 2 at 2.60 Å)", "O2": "1 Fe at 1.92 Å and 5 Ca (4 at 2.26 to 2.67 and 1 at 3.05 Å)"}, "shortest_distances_of_other_pairs_Å": {"Ca–Fe": 3.11, "Ca–Ca": 3.34, "Fe–Fe": 3.79}, "lowest_mixture_of_other_formulas": [{"formula": "Ca3Fe2O7", "space_group": "Cmc2_1", "share_of_atoms": 0.857, "formation_energy_eV_per_atom": -2.408, "structure_is_from": "the Materials Project"}, {"formula": "CaO", "space_group": "Fm-3m", "share_of_atoms": 0.143, "formation_energy_eV_per_atom": -3.293, "structure_is_from": "the Materials Project"}], "energy_above_that_mixture_meV_per_atom": 1}, "structure": {"cell": {"a": 5.306, "b": 11.613, "c": 5.419}, "sites": [["Ca", "8f", 0, 0.1435, 0.4843], ["Fe", "4a", 0, 0, 0], ["O", "8e", 0.25, 0.4845, 0.25], ["O", "8f", 0, 0.1639, 0.0462]], "relaxed_in": "r²SCAN+U (U = 2.5 eV on Fe)", "before_relaxation": {"source": "a calculated one, made by putting other elements into a structure from the Materials Project or the Crystallography Open Database and relaxing it with the learned potential PET-OMat", "space_group": "Cmce", "cell": {"a": 5.376, "b": 11.636, "c": 5.521}, "sites": [["Ca", "8f", 0, 0.1436, 0.4816], ["Fe", "4a", 0, 0, 0], ["O", "8e", 0.25, 0.4807, 0.25], ["O", "8f", 0, 0.1642, 0.0542]]}}, "notes_on_the_results": {"notes": ["The states at the Fermi level are averaged over about 0.1 eV. Its bands overlap so little that this average may be what gives it most of them, so they and the Sommerfeld coefficient are only rough.", "Through its 9 O, Ca shares faces with 5 Ca and 4 Fe, edges with 4 Ca, and corners with 8 Ca and 1 Fe. Through its 6 O, Fe shares faces with 8 Ca, and corners with 2 Ca and 4 Fe (Fe–O–Fe 169°).", "Another structure of this formula, one built by analogy in space group Pbca, is level with the crystal, and has nearly the same volume.", "The magnetic order is undecided, since the lowest states are too close to rank with confidence.", "Occupations of the d shells' natural orbitals, out of 1 for each spin, with U = 2.5 eV on Fe: Fe, majority 1.00 × 3, 0.89, 0.84 and minority 0.34, 0.29, 0.16 × 2, 0.15.", "The electrons with a U may settle in several states, and this is the lowest that a search found in this cell.", "Any gap is under 0.05 eV, as the valence and conduction bands touch or nearly do.", "The crystal comes out as a metal with its U, which suits insulators: a U favours moments, and an order of charges or orbitals that would open a gap can be missed."]}, "run_times": {"relaxation_and_ground_state": ["r²SCAN+U single point, 13 runs: from 8 s (14 atoms, 72 k-points, spin-polarised) to 4.7 min (28 atoms, 576 k-points, spin-polarised) on 4 vCPUs, summing to 8.8 min.", "r²SCAN+U single point, 14 runs (spin-polarised): from 9 s (14 atoms, 162 k-points, light settings) to 4.5 min (56 atoms, 288 k-points) on 16 vCPUs (AMD EPYC), summing to 9.7 min.", "r²SCAN+U search for the lowest filling of the orbitals (14 atoms, 3×3×3 k-mesh, spin-polarised, light settings): 6 s on 4 vCPUs (AMD EPYC).", "r²SCAN+U search for the lowest filling of the orbitals (28 atoms, 8 k-points, spin-polarised, light settings): 22 s on 16 vCPUs (AMD EPYC).", "r²SCAN+U relaxation, 2 runs (spin-polarised): 43 s (14 atoms, 120 k-points, 6 steps) and 65 s (28 atoms, 72 k-points, 5 steps) on 4 vCPUs.", "r²SCAN+U relaxation, 3 runs (spin-polarised): from 20 s (14 atoms, 300 k-points, 4 steps) to 97 s (28 atoms, 576 k-points, 5 steps) on 16 vCPUs (AMD EPYC), summing to 3.4 min.", "r²SCAN+U single point, 3 runs (28 atoms, spin-polarised): from 15 s (18 k-points, light settings) to 2.9 min (144 k-points) on 16 vCPUs (AMD EPYC), summing to 3.6 min.", "r²SCAN+U relaxation (28 atoms, 144 k-points, spin-polarised, 5 steps): 4.4 min on 32 vCPUs (AMD EPYC).", "r²SCAN+U single point with band energies, 3 runs (28 atoms, 144 k-points, spin-polarised): from 25 s (bands at 42 k-points) to 44 s (bands at 100 k-points) on 16 vCPUs (AMD EPYC), summing to 96 s.", "Together these used 8.0 vCPU-hours."]}}